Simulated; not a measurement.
{"material": "VNi₃ on O-terminated diamond(111)", "family": "contacts to diamond", "design": {"semiconductor": "diamond", "face": "(111)", "contact": "VNi3", "termination": "O"}, "name": "VNi₃ on O-terminated diamond(111)", "semiconductor": "diamond", "semiconductor_face": "(111)", "contact": "VNi3", "contact_structure": "relaxed from COD 1537762", "contact_space_group": "I4/mmm", "spin": "none, so any magnetic order is left out", "terminating_element": "O", "segregated_element": null, "method": "Periodic cells of alternating semiconductor and contact, each with two interfaces and its own orientation of the contact, which takes the strain. The learned potential PET-MAD chose each cell's endings and arrangement. Our DFT code then relaxed all but the semiconductor's middle in r²SCAN (PAW, 480 eV). A barrier joins r²SCAN's Fermi level to the bulk's HSE06 band edges through the electrostatic potential in that middle, with spin–orbit coupling in the valence edge. It and the interface energy are means of the cell's two interfaces. The interface energy is against the bulk semiconductor and the strained contact, whose strain energy is the learned potential's, at the chemical potentials given, which are in the middle of any range that is left free, and against the pure element for any added atoms. That with no reservoir has each cell at the potentials that favour it least, of those that the two crystals allow. A relaxation has settled once its forces are under 0.12 eV/Å and the next step promises under 0.03 eV, or once they are under 0.35 eV/Å and two steps have gained under 0.03 eV.", "check_against_measurements": {"summary": "This method failed its comparison with measurements on such contacts. Against published hole barriers of 38 contacts on bare or terminated diamond, it was 0.62 eV off (root mean square), and 0.31 eV too high on average. The difference between two contacts or terminations was 0.66 eV off, which ties with the 0.67 eV of predicting none. Compounds and interface energies are unchecked. That comparison came before terminated faces were made to keep their order, and a rerun of most of those cases was no better. The calculated gap is 5.30 eV, against a measured 5.47 (as quoted by Baumann and Nemanich, Journal of Applied Physics 83, 2072, 1998). So these values are this method's, and aren't known to be a real contact's.", "properties": {}}, "notes": ["the interface energy includes the added atoms' binding, against their own gas or crystal, so it can be negative", "every interface is clean and at 0 K; the search lets the outer 3 to 4 Å of each crystal mix, which for a reactive metal can take up most or all of the contact, as that may be only 11 Å thick", "the search is short and can miss the lowest arrangement, and the barriers have no image lowering or band bending", "the k-mesh is shifted to leave out the zone's centre, so states at a band's very edge aren't sampled; a negative barrier means that the Fermi level lies in the band, and its size is rough", "VASP supplied the band edges' small steps from the k-mesh to the true extrema, and the spin–orbit shift", "each face has one terminating atom for each of its outer atoms, and the search favoured arrangements that keep that layer on it under the contact"], "electron_barrier_eV": 3.39, "hole_barrier_eV": 1.91, "hse06_band_gap_eV": 5.3, "interface_energy_J_per_m2": -3.58, "interface_energy_with_no_reservoir_J_per_m2": -3.38, "values_are": "means over the cells", "cells_without_a_result": 0, "barrier_standard_error_eV": 0.26, "barrier_standard_error_is": "from the 0.52 eV by which such a contact's cells usually scatter", "chemical_potentials_against_the_elements_eV": {"C": 0.0, "V": -0.45, "Ni": -0.15}, "cells": [{"contact_face": "(101)", "contact_strains_percent": [4.8, -5.5], "area_angstrom2": 27.4, "formula": "C110Ni24O10V10", "electron_barrier_eV": 3.47, "hole_barrier_eV": 1.83, "interface_energy_J_per_m2": -3.77, "k_mesh": [6, 4, 1], "largest_force_eV_per_angstrom": 0.325, "relaxation_settled": true, "thickest_mixed_layer_angstrom": 0.0, "contact_atoms": 34, "contact_atoms_over_3.6_angstrom_from_the_semiconductors": 28, "structure_from_the_learned_potential": {"lattice_angstrom": [[0.0, 4.361, 0.0], [-6.294, -2.18, 0.0], [-0.137, -1.497, 39.027]], "species": ["V", "V", "Ni", "Ni", "Ni", "Ni", "Ni", "Ni", "V", "V", "O", "O", "O", "O", "O", "C", "C", "C", "C", "C", "C", "C", "C", "C", "C", "C", "C", "C", "C", "C", "C", "C", "C", "C", "C", "C", "C", "C", "C", "C", "C", "C", "C", "C", "C", "C", "C", "C", "C", "C", "C", "C", "C", "C", "C", "C", "C", "C", "C", "C", "C", "C", "C", "C", "C", "C", "C", "C", "C", "C", "C", "C", "C", "C", "C", "C", "C", "C", "C", "C", "C", "C", "C", "C", "C", "C", "C", "C", "C", "C", "C", "C", "C", "C", "C", "C", "C", "C", "C", "C", "C", "C", "C", "C", "C", "C", "C", "C", "C", "C", "C", "C", "C", "C", "C", "C", "C", "C", "C", "C", "C", "C", "C", "C", "C", "O", "O", "O", "O", "O", "V", "V", "Ni", "Ni", "Ni", "Ni", "Ni", "Ni", "V", "V", "Ni", "Ni", "Ni", "Ni", "Ni", "Ni", "V", "V", "Ni", "Ni", "Ni", "Ni", "Ni", "Ni"], "cartesian_positions_angstrom": [[-2.766, 0.244, -16.322], [-5.985, 1.294, -16.312], [-1.872, 2.496, -15.555], [-4.976, -0.717, -15.496], [-4.134, 1.517, -14.763], [-0.834, 0.493, -14.758], [-3.009, -0.538, -14.019], [-0.089, 2.694, -13.928], [-2.387, 1.53, -13.072], [-5.161, -1.452, -13.048], [-2.518, 0.053, -11.968], [-5.037, -0.029, -11.924], [-3.778, 2.187, -11.914], [-1.242, 2.233, -11.912], [-6.281, 2.15, -11.898], [-2.523, 0.011, -10.552], [-5.03, -0.009, -10.527], [-1.252, 2.196, -10.519], [-3.774, 2.181, -10.511], [-6.284, 2.176, -10.506], [-1.257, 0.733, -10.022], [-3.775, 0.727, -10.012], [-2.517, 2.919, -10.015], [-6.286, 0.722, -10.001], [-5.028, -1.452, -9.996], [-1.26, 0.733, -8.475], [-3.772, 0.731, -8.47], [-2.515, 2.917, -8.47], [0.004, 2.911, -8.465], [-5.029, -1.453, -8.462], [-1.256, 3.642, -7.954], [-2.516, 1.46, -7.957], [-6.291, -0.724, -7.953], [-3.771, -0.72, -7.951], [-5.03, 1.455, -7.946], [-1.254, 3.645, -6.414], [-2.513, 1.459, -6.416], [-6.296, -0.718, -6.414], [-3.779, -0.721, -6.412], [-5.031, 1.458, -6.409], [-2.518, 0.005, -5.906], [-1.258, 2.191, -5.904], [-5.036, 0.006, -5.902], [0.006, 4.37, -5.904], [-3.77, 2.185, -5.904], [-2.515, 0.008, -4.364], [-1.26, 2.187, -4.362], [-5.037, 0.003, -4.362], [0.002, 4.366, -4.363], [-3.772, 2.181, -4.362], [-5.031, -1.451, -3.852], [-2.517, 2.916, -3.852], [-3.776, 0.727, -3.852], [0.0, 2.912, -3.852], [-1.256, 0.733, -3.852], [-5.036, -1.454, -2.313], [-2.518, 2.907, -2.313], [-3.777, 0.727, -2.313], [0.0, 2.907, -2.313], [-1.259, 0.727, -2.313], [-3.777, -0.727, -1.799], [-1.259, 3.634, -1.799], [-2.518, 1.454, -1.799], [-5.036, 1.454, -1.799], [0.0, 1.454, -1.799], [-3.777, -0.727, -0.257], [-1.259, 3.634, -0.257], [-2.518, 1.454, -0.257], [-5.036, 1.454, -0.257], [0.0, 1.454, -0.257], [-2.518, 0.0, 0.257], [0.0, 4.361, 0.257], [-1.259, 2.18, 0.257], [-3.777, 2.18, 0.257], [-5.036, 0.0, 0.257], [-2.518, 0.0, 1.799], [0.0, 4.361, 1.799], [-1.259, 2.18, 1.799], [-3.777, 2.18, 1.799], [-5.036, 0.0, 1.799], [-1.259, 0.727, 2.313], [-5.036, -1.454, 2.313], [0.0, 2.907, 2.313], [-2.518, 2.907, 2.313], [-3.777, 0.727, 2.313], [-1.261, 0.725, 3.852], [-5.035, -1.453, 3.852], [-0.001, 2.904, 3.851], [-2.519, 2.91, 3.85], [-3.777, 0.728, 3.852], [-1.258, 3.632, 4.366], [-2.517, 1.457, 4.366], [-5.038, 1.453, 4.365], [-0.002, 1.452, 4.369], [-3.776, -0.725, 4.366], [-1.263, 3.636, 5.908], [-2.521, 1.458, 5.909], [-0.004, 1.454, 5.91], [-5.038, 1.452, 5.907], [-3.779, -0.727, 5.905], [-3.78, 2.183, 6.42], [-2.523, 0.003, 6.419], [-5.038, -0.002, 6.419], [-0.002, -0.0, 6.418], [-1.26, 2.182, 6.42], [-3.78, 2.183, 7.958], [-5.046, 0.0, 7.957], [-0.007, 0.002, 7.956], [-2.522, 0.001, 7.959], [-1.262, 2.18, 7.962], [-5.041, -1.454, 8.469], [-3.785, 0.728, 8.469], [-1.263, 0.723, 8.48], [-0.006, 2.912, 8.479], [-2.519, 2.909, 8.478], [-3.787, 0.732, 10.006], [-5.046, -1.452, 10.004], [-0.007, 2.911, 10.024], [-1.267, 0.72, 10.026], [-2.523, 2.909, 10.024], [-0.007, 1.456, 10.52], [-2.531, 1.447, 10.524], [-3.79, -0.72, 10.516], [-5.04, 1.465, 10.536], [-1.26, 3.628, 10.563], [-3.781, -0.697, 11.908], [-2.535, 1.404, 11.918], [-6.294, -0.734, 11.924], [-5.03, 1.479, 11.934], [-1.268, 3.586, 11.98], [-4.907, -1.449, 13.051], [-1.389, 2.106, 13.079], [-3.691, 0.95, 13.93], [-0.767, -0.186, 14.029], [-2.942, 3.151, 14.768], [-5.94, -0.062, 14.774], [-5.095, 2.173, 15.507], [-1.91, 1.14, 15.563], [-4.095, 0.159, 16.32], [-1.016, 3.391, 16.332], [-3.214, 2.429, 17.143], [-0.026, 1.334, 17.126], [-2.248, 0.342, 17.93], [-5.412, 1.412, 17.917], [-1.33, 2.591, 18.732], [-4.468, -0.674, 18.736], [-0.373, 0.525, 19.512], [-3.549, 1.61, 19.524], [-2.588, -0.452, 20.305], [-5.744, 0.632, 20.3], [-1.671, 1.796, 21.106], [-4.8, -1.454, 21.119], [-0.704, 4.07, 21.893], [-3.893, 0.804, 21.91]]}, "structure_relaxed_in_r2scan": {"lattice_angstrom": [[0.0, 4.361, 0.0], [-6.294, -2.18, 0.0], [-0.14, -1.491, 38.993]], "species": ["V", "V", "Ni", "Ni", "Ni", "Ni", "Ni", "Ni", "V", "V", "O", "O", "O", "O", "O", "C", "C", "C", "C", "C", "C", "C", "C", "C", "C", "C", "C", "C", "C", "C", "C", "C", "C", "C", "C", "C", "C", "C", "C", "C", "C", "C", "C", "C", "C", "C", "C", "C", "C", "C", "C", "C", "C", "C", "C", "C", "C", "C", "C", "C", "C", "C", "C", "C", "C", "C", "C", "C", "C", "C", "C", "C", "C", "C", "C", "C", "C", "C", "C", "C", "C", "C", "C", "C", "C", "C", "C", "C", "C", "C", "C", "C", "C", "C", "C", "C", "C", "C", "C", "C", "C", "C", "C", "C", "C", "C", "C", "C", "C", "C", "C", "C", "C", "C", "C", "C", "C", "C", "C", "C", "C", "C", "C", "C", "C", "O", "O", "O", "O", "O", "V", "V", "Ni", "Ni", "Ni", "Ni", "Ni", "Ni", "V", "V", "Ni", "Ni", "Ni", "Ni", "Ni", "Ni", "V", "V", "Ni", "Ni", "Ni", "Ni", "Ni", "Ni"], "cartesian_positions_angstrom": [[-2.77, 0.242, -16.278], [-5.975, 1.28, -16.309], [-1.885, 2.481, -15.528], [-4.962, -0.735, -15.515], [-4.137, 1.514, -14.762], [-0.824, 0.468, -14.761], [-3.05, -0.572, -13.964], [-0.036, 2.676, -13.98], [-2.335, 1.531, -13.109], [-5.209, -1.463, -13.081], [-2.486, 0.044, -11.979], [-5.055, -0.03, -11.936], [-3.781, 2.186, -11.953], [-1.245, 2.219, -11.895], [-6.295, 2.152, -11.892], [-2.522, 0.005, -10.577], [-5.035, -0.014, -10.555], [-1.255, 2.186, -10.521], [-3.779, 2.184, -10.546], [-6.288, 2.17, -10.52], [-1.26, 0.724, -10.031], [-3.777, 0.727, -10.04], [-2.52, 2.909, -10.028], [-6.287, 0.717, -10.012], [-5.035, -1.455, -10.011], [-1.257, 0.728, -8.488], [-3.777, 0.732, -8.489], [-2.522, 2.918, -8.476], [0.001, 2.906, -8.474], [-5.032, -1.459, -8.473], [-1.258, 3.639, -7.965], [-2.515, 1.455, -7.975], [-6.291, -0.729, -7.967], [-3.78, -0.719, -7.962], [-5.035, 1.451, -7.96], [-1.263, 3.632, -6.426], [-2.514, 1.462, -6.432], [-6.293, -0.723, -6.428], [-3.781, -0.72, -6.421], [-5.036, 1.463, -6.422], [-2.518, 0.007, -5.916], [-1.256, 2.182, -5.906], [-5.039, 0.01, -5.906], [-0.006, 4.365, -5.913], [-3.771, 2.185, -5.911], [-2.519, 0.003, -4.375], [-1.261, 2.188, -4.364], [-5.032, 0.0, -4.365], [-0.006, 4.365, -4.372], [-3.779, 2.183, -4.37], [-5.038, -1.455, -3.854], [-2.522, 2.912, -3.854], [-3.774, 0.731, -3.853], [0.004, 2.912, -3.855], [-1.263, 0.732, -3.854], [-5.036, -1.454, -2.313], [-2.518, 2.907, -2.313], [-3.777, 0.727, -2.313], [0.0, 2.907, -2.313], [-1.259, 0.727, -2.313], [-3.777, -0.727, -1.799], [-1.259, 3.634, -1.799], [-2.518, 1.454, -1.799], [-5.036, 1.454, -1.799], [0.0, 1.454, -1.799], [-3.777, -0.727, -0.257], [-1.259, 3.634, -0.257], [-2.518, 1.454, -0.257], [-5.036, 1.454, -0.257], [0.0, 1.454, -0.257], [-2.518, 0.0, 0.257], [0.0, 4.361, 0.257], [-1.259, 2.18, 0.257], [-3.777, 2.18, 0.257], [-5.036, 0.0, 0.257], [-2.518, 0.0, 1.799], [0.0, 4.361, 1.799], [-1.259, 2.18, 1.799], [-3.777, 2.18, 1.799], [-5.036, 0.0, 1.799], [-1.259, 0.727, 2.313], [-5.036, -1.454, 2.313], [0.0, 2.907, 2.313], [-2.518, 2.907, 2.313], [-3.777, 0.727, 2.313], [-1.254, 0.726, 3.855], [-5.032, -1.452, 3.854], [0.006, 2.907, 3.855], [-2.513, 2.905, 3.856], [-3.772, 0.723, 3.855], [-1.254, 3.633, 4.369], [-2.514, 1.451, 4.371], [-5.029, 1.455, 4.367], [0.004, 1.454, 4.367], [-3.772, -0.73, 4.372], [-1.252, 3.635, 5.91], [-2.515, 1.456, 5.912], [0.001, 1.458, 5.908], [-5.035, 1.453, 5.909], [-3.772, -0.721, 5.914], [-3.776, 2.184, 6.42], [-2.509, 0.002, 6.424], [-5.034, 0.002, 6.426], [0.004, 0.004, 6.426], [-1.256, 2.181, 6.428], [-3.781, 2.184, 7.959], [-5.038, 0.009, 7.965], [0.003, -0.002, 7.967], [-2.518, 0.003, 7.964], [-1.261, 2.181, 7.971], [-5.037, -1.445, 8.473], [-3.778, 0.734, 8.473], [-1.256, 0.722, 8.481], [-0.004, 2.908, 8.49], [-2.52, 2.91, 8.475], [-3.777, 0.728, 10.012], [-5.038, -1.456, 10.012], [0.003, 2.909, 10.042], [-1.256, 0.722, 10.033], [-2.517, 2.908, 10.019], [0.003, 1.452, 10.545], [-2.521, 1.45, 10.521], [-3.782, -0.725, 10.522], [-5.028, 1.464, 10.552], [-1.258, 3.624, 10.574], [-3.775, -0.701, 11.893], [-2.528, 1.413, 11.894], [-6.288, -0.735, 11.952], [-5.015, 1.484, 11.932], [-1.286, 3.588, 11.977], [-4.861, -1.447, 13.08], [-1.44, 2.101, 13.108], [-3.737, 0.956, 13.981], [-0.724, -0.157, 13.964], [-2.95, 3.164, 14.761], [-5.931, -0.062, 14.762], [-5.107, 2.187, 15.514], [-1.888, 1.152, 15.528], [-4.092, 0.173, 16.309], [-1.004, 3.39, 16.278], [-3.21, 2.421, 17.119], [-0.029, 1.341, 17.119], [-2.238, 0.333, 17.901], [-5.422, 1.413, 17.898], [-1.332, 2.586, 18.713], [-4.465, -0.678, 18.72], [-0.371, 0.537, 19.503], [-3.542, 1.605, 19.49], [-2.581, -0.444, 20.28], [-5.743, 0.64, 20.273], [-1.676, 1.809, 21.092], [-4.786, -1.452, 21.096], [-0.704, 4.082, 21.874], [-3.884, 0.801, 21.874]]}}, {"contact_face": "(101)", "contact_strains_percent": [4.8, -5.5], "area_angstrom2": 27.4, "formula": "C100Ni24O10V10", "electron_barrier_eV": 3.46, "hole_barrier_eV": 1.84, "interface_energy_J_per_m2": -3.8, "k_mesh": [6, 4, 1], "largest_force_eV_per_angstrom": 0.251, "relaxation_settled": true, "thickest_mixed_layer_angstrom": 0.0, "contact_atoms": 34, "contact_atoms_over_3.6_angstrom_from_the_semiconductors": 28, "structure_from_the_learned_potential": {"lattice_angstrom": [[0.0, 4.361, 0.0], [-6.294, -2.18, 0.0], [0.163, 1.499, 36.973]], "species": ["V", "V", "Ni", "Ni", "Ni", "Ni", "Ni", "Ni", "V", "V", "O", "O", "O", "O", "O", "C", "C", "C", "C", "C", "C", "C", "C", "C", "C", "C", "C", "C", "C", "C", "C", "C", "C", "C", "C", "C", "C", "C", "C", "C", "C", "C", "C", "C", "C", "C", "C", "C", "C", "C", "C", "C", "C", "C", "C", "C", "C", "C", "C", "C", "C", "C", "C", "C", "C", "C", "C", "C", "C", "C", "C", "C", "C", "C", "C", "C", "C", "C", "C", "C", "C", "C", "C", "C", "C", "C", "C", "C", "C", "C", "C", "C", "C", "C", "C", "C", "C", "C", "C", "C", "C", "C", "C", "C", "C", "C", "C", "C", "C", "C", "C", "C", "C", "C", "C", "O", "O", "O", "O", "O", "V", "V", "Ni", "Ni", "Ni", "Ni", "Ni", "Ni", "V", "V", "Ni", "Ni", "Ni", "Ni", "Ni", "Ni", "V", "V", "Ni", "Ni", "Ni", "Ni", "Ni", "Ni"], "cartesian_positions_angstrom": [[-4.097, 1.621, -14.272], [-1.022, 0.486, -14.273], [-1.912, 2.597, -13.51], [-5.104, -0.728, -13.452], [-5.942, 1.394, -12.721], [-2.952, 0.243, -12.711], [-0.769, 1.274, -11.97], [-3.706, 2.401, -11.89], [-1.401, 3.563, -11.044], [-4.915, 0.014, -10.99], [-1.252, 0.679, -9.926], [-5.028, -1.419, -9.885], [-6.293, 0.734, -9.869], [-2.52, 2.86, -9.864], [-3.766, 0.742, -9.854], [-1.252, 0.722, -8.508], [-5.029, -1.445, -8.489], [-2.516, 2.902, -8.474], [-3.775, 0.735, -8.466], [-6.293, 0.726, -8.465], [-6.29, -0.732, -7.972], [-2.513, 1.454, -7.964], [-1.256, 3.635, -7.963], [-5.034, 1.465, -7.963], [-3.773, -0.727, -7.962], [0.0, 1.454, -6.426], [-2.512, 1.456, -6.417], [-3.768, -0.725, -6.42], [-5.036, 1.454, -6.424], [-1.254, 3.637, -6.415], [-6.288, 2.184, -5.91], [-1.252, 2.181, -5.908], [-3.78, 2.181, -5.904], [-5.032, -0.002, -5.912], [-2.512, 0.004, -5.903], [-0.001, -0.001, -4.371], [-2.516, 0.005, -4.367], [-1.26, 2.182, -4.369], [-3.77, 2.18, -4.367], [-5.037, 0.001, -4.369], [-5.033, -1.456, -3.857], [-2.516, 2.914, -3.856], [-3.776, 0.728, -3.855], [-0.001, 2.906, -3.853], [-1.258, 0.728, -3.855], [-5.036, -1.454, -2.313], [-2.518, 2.907, -2.313], [-3.777, 0.727, -2.313], [0.0, 2.907, -2.313], [-1.259, 0.727, -2.313], [-3.777, -0.727, -1.799], [-1.259, 3.634, -1.799], [-2.518, 1.454, -1.799], [-5.036, 1.454, -1.799], [0.0, 1.454, -1.799], [-3.777, -0.727, -0.257], [-1.259, 3.634, -0.257], [-2.518, 1.454, -0.257], [-5.036, 1.454, -0.257], [0.0, 1.454, -0.257], [-2.518, 0.0, 0.257], [0.0, 4.361, 0.257], [-1.259, 2.18, 0.257], [-3.777, 2.18, 0.257], [-5.036, 0.0, 0.257], [-2.518, 0.0, 1.799], [0.0, 4.361, 1.799], [-1.259, 2.18, 1.799], [-3.777, 2.18, 1.799], [-5.036, 0.0, 1.799], [-1.259, 0.727, 2.313], [-5.036, -1.454, 2.313], [0.0, 2.907, 2.313], [-2.518, 2.907, 2.313], [-3.777, 0.727, 2.313], [-1.258, 0.726, 3.857], [-5.037, -1.452, 3.857], [0.0, 2.909, 3.852], [-2.515, 2.91, 3.855], [-3.773, 0.726, 3.858], [-3.775, -0.73, 4.37], [-5.035, 1.452, 4.371], [-1.257, 3.634, 4.37], [-0.002, 1.458, 4.367], [-2.513, 1.456, 4.37], [-2.516, 1.454, 5.909], [0.0, 1.452, 5.905], [-5.033, 1.455, 5.911], [-1.259, 3.636, 5.907], [-3.775, -0.724, 5.908], [0.0, 0.001, 6.421], [-3.773, 2.183, 6.42], [-5.035, -0.0, 6.42], [-1.258, 2.183, 6.418], [-2.516, 0.001, 6.421], [-0.006, -0.002, 7.962], [-1.261, 2.182, 7.958], [-3.78, 2.182, 7.96], [-5.036, 0.001, 7.964], [-2.519, 0.003, 7.964], [-0.002, 2.906, 8.473], [-2.52, 2.907, 8.475], [-5.039, -1.456, 8.472], [-1.263, 0.733, 8.477], [-3.776, 0.73, 8.479], [-0.003, 2.907, 10.008], [-2.516, 2.906, 10.017], [-1.268, 0.732, 10.016], [-5.041, -1.462, 10.011], [-3.776, 0.731, 10.023], [-6.298, -0.732, 10.515], [-1.257, 3.642, 10.518], [-3.776, -0.727, 10.51], [-5.042, 1.443, 10.534], [-2.524, 1.462, 10.56], [-6.301, -0.749, 11.905], [-1.246, 3.691, 11.908], [-3.773, -0.732, 11.915], [-5.047, 1.431, 11.931], [-2.517, 1.502, 11.978], [-5.15, -0.01, 13.034], [-2.363, 2.984, 13.083], [-0.048, 4.158, 13.941], [-2.999, 0.913, 14.01], [-0.813, 1.95, 14.756], [-4.111, -1.386, 14.768], [-4.953, 0.738, 15.497], [-1.848, -0.4, 15.552], [-2.742, 1.707, 16.318], [-5.958, -1.606, 16.317], [-3.73, -0.598, 17.118], [-0.544, 2.669, 17.132], [-4.636, 1.504, 17.906], [-1.512, 0.395, 17.918], [-5.583, -0.769, 18.727], [-2.426, 2.507, 18.722], [-0.212, 3.487, 19.512], [-3.388, 0.207, 19.506], [-4.308, 2.285, 20.291], [-1.17, 1.189, 20.296], [-5.256, 0.011, 21.109], [-2.085, 3.3, 21.096], [-6.16, 2.113, 21.9], [-3.054, 1.026, 21.884]]}, "structure_relaxed_in_r2scan": {"lattice_angstrom": [[0.0, 4.361, 0.0], [-6.294, -2.18, 0.0], [0.143, 1.462, 36.926]], "species": ["V", "V", "Ni", "Ni", "Ni", "Ni", "Ni", "Ni", "V", "V", "O", "O", "O", "O", "O", "C", "C", "C", "C", "C", "C", "C", "C", "C", "C", "C", "C", "C", "C", "C", "C", "C", "C", "C", "C", "C", "C", "C", "C", "C", "C", "C", "C", "C", "C", "C", "C", "C", "C", "C", "C", "C", "C", "C", "C", "C", "C", "C", "C", "C", "C", "C", "C", "C", "C", "C", "C", "C", "C", "C", "C", "C", "C", "C", "C", "C", "C", "C", "C", "C", "C", "C", "C", "C", "C", "C", "C", "C", "C", "C", "C", "C", "C", "C", "C", "C", "C", "C", "C", "C", "C", "C", "C", "C", "C", "C", "C", "C", "C", "C", "C", "C", "C", "C", "C", "O", "O", "O", "O", "O", "V", "V", "Ni", "Ni", "Ni", "Ni", "Ni", "Ni", "V", "V", "Ni", "Ni", "Ni", "Ni", "Ni", "Ni", "V", "V", "Ni", "Ni", "Ni", "Ni", "Ni", "Ni"], "cartesian_positions_angstrom": [[-4.091, 1.648, -14.249], [-1.006, 0.497, -14.219], [-1.887, 2.622, -13.476], [-5.11, -0.706, -13.444], [-5.926, 1.41, -12.7], [-2.957, 0.272, -12.7], [-0.739, 1.311, -11.905], [-3.721, 2.427, -11.911], [-1.446, 3.566, -11.07], [-4.876, 0.009, -11.004], [-1.275, 0.68, -9.922], [-5.016, -1.427, -9.875], [-6.291, 0.732, -9.893], [-2.52, 2.864, -9.843], [-3.769, 0.75, -9.833], [-1.254, 0.713, -8.522], [-5.025, -1.44, -8.492], [-2.516, 2.903, -8.466], [-3.774, 0.734, -8.456], [-6.291, 0.728, -8.487], [-6.293, -0.727, -7.988], [-2.506, 1.451, -7.961], [-1.252, 3.633, -7.968], [-5.037, 1.463, -7.965], [-3.774, -0.725, -7.95], [-0.002, 1.45, -6.437], [-2.51, 1.443, -6.419], [-3.778, -0.729, -6.416], [-5.037, 1.455, -6.422], [-1.256, 3.63, -6.425], [-6.295, 2.181, -5.911], [-1.254, 2.176, -5.91], [-3.773, 2.176, -5.91], [-5.04, -0.002, -5.911], [-2.515, -0.008, -5.905], [-0.006, -0.0, -4.368], [-2.523, -0.008, -4.365], [-1.264, 2.177, -4.368], [-3.784, 2.172, -4.369], [-5.043, -0.003, -4.369], [-5.04, -1.456, -3.855], [-2.525, 2.899, -3.853], [-3.782, 0.72, -3.854], [-0.005, 2.906, -3.856], [-1.266, 0.724, -3.854], [-5.036, -1.454, -2.313], [-2.518, 2.907, -2.313], [-3.777, 0.727, -2.313], [0.0, 2.907, -2.313], [-1.259, 0.727, -2.313], [-3.777, -0.727, -1.799], [-1.259, 3.634, -1.799], [-2.518, 1.454, -1.799], [-5.036, 1.454, -1.799], [0.0, 1.454, -1.799], [-3.777, -0.727, -0.257], [-1.259, 3.634, -0.257], [-2.518, 1.454, -0.257], [-5.036, 1.454, -0.257], [0.0, 1.454, -0.257], [-2.518, 0.0, 0.257], [0.0, 4.361, 0.257], [-1.259, 2.18, 0.257], [-3.777, 2.18, 0.257], [-5.036, 0.0, 0.257], [-2.518, 0.0, 1.799], [0.0, 4.361, 1.799], [-1.259, 2.18, 1.799], [-3.777, 2.18, 1.799], [-5.036, 0.0, 1.799], [-1.259, 0.727, 2.313], [-5.036, -1.454, 2.313], [0.0, 2.907, 2.313], [-2.518, 2.907, 2.313], [-3.777, 0.727, 2.313], [-1.258, 0.727, 3.854], [-5.031, -1.454, 3.855], [-0.002, 2.909, 3.854], [-2.519, 2.908, 3.855], [-3.778, 0.728, 3.854], [-3.775, -0.725, 4.376], [-5.037, 1.454, 4.37], [-1.26, 3.636, 4.372], [0.003, 1.454, 4.37], [-2.517, 1.454, 4.369], [-2.514, 1.454, 5.911], [0.003, 1.454, 5.913], [-5.036, 1.456, 5.911], [-1.263, 3.635, 5.915], [-3.776, -0.729, 5.918], [-0.001, 0.001, 6.428], [-3.774, 2.176, 6.431], [-5.032, 0.004, 6.43], [-1.257, 2.181, 6.429], [-2.521, 0.003, 6.434], [0.002, 0.001, 7.969], [-1.257, 2.182, 7.968], [-3.773, 2.18, 7.974], [-5.031, -0.002, 7.972], [-2.519, 0.001, 7.976], [0.003, 2.908, 8.475], [-2.516, 2.907, 8.483], [-5.032, -1.458, 8.482], [-1.26, 0.731, 8.478], [-3.773, 0.728, 8.49], [-0.002, 2.905, 10.007], [-2.519, 2.908, 10.027], [-1.26, 0.732, 10.019], [-5.032, -1.459, 10.024], [-3.778, 0.728, 10.042], [-6.292, -0.73, 10.518], [-1.256, 3.641, 10.521], [-3.775, -0.727, 10.542], [-5.046, 1.442, 10.542], [-2.518, 1.464, 10.574], [-6.303, -0.747, 11.893], [-1.252, 3.679, 11.898], [-3.775, -0.728, 11.947], [-5.054, 1.426, 11.926], [-2.494, 1.503, 11.974], [-5.191, -0.008, 13.059], [-2.326, 2.978, 13.124], [-0.05, 4.119, 13.966], [-3.033, 0.872, 13.959], [-0.815, 1.912, 14.755], [-4.139, -1.406, 14.755], [-4.956, 0.709, 15.499], [-1.884, -0.438, 15.53], [-2.765, 1.687, 16.273], [-5.974, -1.643, 16.304], [-3.746, -0.627, 17.113], [-0.558, 2.653, 17.113], [-4.644, 1.482, 17.889], [-1.533, 0.381, 17.897], [-5.602, -0.789, 18.715], [-2.437, 2.489, 18.706], [-0.228, 3.47, 19.485], [-3.4, 0.177, 19.496], [-4.321, 2.256, 20.266], [-1.191, 1.158, 20.275], [-5.279, -0.015, 21.092], [-2.095, 3.266, 21.084], [-6.176, 2.093, 21.868], [-3.071, 0.994, 21.867]]}}, {"contact_face": "(101)", "contact_strains_percent": [5.2, 0.5], "area_angstrom2": 43.9, "formula": "C160Ni38O16V15", "electron_barrier_eV": 3.29, "hole_barrier_eV": 2.01, "interface_energy_J_per_m2": -3.67, "rough_electron_barriers_at_the_semiconductors_upper_and_lower_faces_from_the_field_in_its_middle_eV": [3.19, 3.39], "k_mesh": [6, 4, 1], "largest_force_eV_per_angstrom": 0.317, "relaxation_settled": true, "thickest_mixed_layer_angstrom": 0.0, "contact_atoms": 53, "contact_atoms_over_3.6_angstrom_from_the_semiconductors": 44, "structure_from_the_learned_potential": {"lattice_angstrom": [[0.0, 4.361, 0.0], [-10.071, 0.0, 0.0], [-0.14, -1.562, 36.736]], "species": ["V", "V", "V", "Ni", "Ni", "Ni", "Ni", "Ni", "Ni", "Ni", "Ni", "Ni", "V", "V", "V", "O", "O", "O", "O", "O", "O", "O", "O", "C", "C", "C", "C", "C", "C", "C", "C", "C", "C", "C", "C", "C", "C", "C", "C", "C", "C", "C", "C", "C", "C", "C", "C", "C", "C", "C", "C", "C", "C", "C", "C", "C", "C", "C", "C", "C", "C", "C", "C", "C", "C", "C", "C", "C", "C", "C", "C", "C", "C", "C", "C", "C", "C", "C", "C", "C", "C", "C", "C", "C", "C", "C", "C", "C", "C", "C", "C", "C", "C", "C", "C", "C", "C", "C", "C", "C", "C", "C", "C", "C", "C", "C", "C", "C", "C", "C", "C", "C", "C", "C", "C", "C", "C", "C", "C", "C", "C", "C", "C", "C", "C", "C", "C", "C", "C", "C", "C", "C", "C", "C", "C", "C", "C", "C", "C", "C", "C", "C", "C", "C", "C", "C", "C", "C", "C", "C", "C", "C", "C", "C", "C", "C", "C", "C", "C", "C", "C", "C", "C", "C", "C", "C", "C", "C", "C", "C", "C", "C", "C", "C", "C", "C", "C", "C", "C", "C", "C", "C", "C", "O", "O", "O", "O", "O", "O", "O", "O", "Ni", "Ni", "V", "V", "V", "Ni", "Ni", "Ni", "Ni", "Ni", "Ni", "Ni", "Ni", "Ni", "V", "V", "V", "Ni", "Ni", "Ni", "Ni", "Ni", "Ni", "Ni", "Ni", "Ni", "V", "V", "V", "Ni", "Ni", "Ni", "Ni", "Ni", "Ni", "Ni", "Ni", "Ni"], "cartesian_positions_angstrom": [[-4.933, 3.993, -16.22], [-1.462, 2.519, -16.146], [-8.236, 1.076, -16.146], [-5.891, 1.842, -15.42], [-2.501, 0.436, -15.385], [-9.188, 3.284, -15.345], [-3.495, 2.648, -14.771], [-6.865, 3.966, -14.693], [-0.129, 1.129, -14.624], [-4.561, 0.462, -14.031], [-1.197, 3.33, -13.968], [-7.815, 1.75, -13.913], [-5.205, 2.792, -13.086], [-2.399, 1.339, -13.064], [-8.811, 3.751, -12.982], [-5.046, 4.292, -11.986], [-8.805, 2.234, -11.968], [-1.271, 2.197, -11.941], [-3.772, 2.161, -11.946], [-7.543, 0.032, -11.916], [-0.002, 0.036, -11.918], [-2.506, 0.007, -11.904], [-6.316, 2.127, -11.9], [-5.027, 4.354, -10.568], [-1.262, 2.186, -10.534], [-8.802, 2.196, -10.544], [-3.773, 2.176, -10.537], [-10.072, 0.014, -10.523], [-7.545, 0.014, -10.52], [-6.292, 2.178, -10.514], [-2.506, 0.008, -10.516], [-3.774, 0.726, -10.026], [-10.072, 2.916, -10.027], [-5.026, 2.91, -10.023], [-2.517, 2.915, -10.018], [-8.81, 0.738, -10.021], [-7.551, 2.915, -10.011], [-1.251, 0.732, -10.002], [-6.282, 0.725, -10.016], [-3.775, 0.728, -8.478], [-5.03, 2.916, -8.48], [-10.063, 2.91, -8.479], [-2.518, 2.918, -8.478], [-8.814, 0.74, -8.476], [-6.285, 0.73, -8.475], [-7.555, 2.912, -8.472], [-1.261, 0.738, -8.467], [-1.253, 3.64, -7.968], [-3.775, 3.639, -7.958], [-8.809, 3.644, -7.957], [-7.552, 1.458, -7.964], [-5.028, 1.462, -7.961], [-2.519, 1.467, -7.961], [-6.291, 3.638, -7.96], [-0.001, 1.46, -7.953], [-1.255, 3.641, -6.43], [-3.784, 3.645, -6.421], [-6.299, 3.631, -6.419], [-8.811, 3.635, -6.416], [-2.517, 1.452, -6.421], [-5.031, 1.457, -6.421], [-7.55, 1.462, -6.428], [-10.073, 1.459, -6.417], [-7.553, 0.012, -5.913], [-6.292, 2.178, -5.906], [-2.516, -0.002, -5.91], [-5.043, 0.005, -5.903], [0.001, 0.004, -5.907], [-8.81, 2.18, -5.906], [-3.772, 2.19, -5.91], [-1.26, 2.19, -5.91], [-7.553, 0.002, -4.373], [-6.292, 2.182, -4.366], [-8.81, 2.178, -4.364], [-2.519, -0.003, -4.368], [-5.041, 4.361, -4.362], [0.004, -0.002, -4.367], [-3.773, 2.177, -4.367], [-1.262, 2.179, -4.37], [-3.777, 0.723, -3.85], [-5.031, 2.907, -3.85], [-1.257, 0.725, -3.854], [-2.516, 2.906, -3.848], [-8.811, 0.723, -3.848], [-0.001, 2.905, -3.851], [-6.297, 0.729, -3.849], [-7.551, 2.911, -3.851], [-3.777, 0.727, -2.313], [-5.036, 2.907, -2.313], [-1.259, 0.727, -2.313], [-2.518, 2.907, -2.313], [-8.812, 0.727, -2.313], [0.0, 2.907, -2.313], [-6.294, 0.727, -2.313], [-7.553, 2.907, -2.313], [-2.518, 1.454, -1.799], [-3.777, 3.634, -1.799], [0.0, 1.454, -1.799], [-1.259, 3.634, -1.799], [-7.553, 1.454, -1.799], [-8.812, 3.634, -1.799], [-5.036, 1.454, -1.799], [-6.294, 3.634, -1.799], [-2.518, 1.454, -0.257], [-3.777, 3.634, -0.257], [0.0, 1.454, -0.257], [-1.259, 3.634, -0.257], [-7.553, 1.454, -0.257], [-8.812, 3.634, -0.257], [-5.036, 1.454, -0.257], [-6.294, 3.634, -0.257], [-1.259, 2.18, 0.257], [-2.518, 4.361, 0.257], [-8.812, 2.18, 0.257], [0.0, 4.361, 0.257], [-6.294, 2.18, 0.257], [-7.553, 4.361, 0.257], [-3.777, 2.18, 0.257], [-5.036, 4.361, 0.257], [-1.259, 2.18, 1.799], [-2.518, 4.361, 1.799], [-8.812, 2.18, 1.799], [0.0, 4.361, 1.799], [-6.294, 2.18, 1.799], [-7.553, 4.361, 1.799], [-3.777, 2.18, 1.799], [-5.036, 4.361, 1.799], [0.0, 2.907, 2.313], [-1.259, 0.727, 2.313], [-7.553, 2.907, 2.313], [-8.812, 0.727, 2.313], [-5.036, 2.907, 2.313], [-6.294, 0.727, 2.313], [-2.518, 2.907, 2.313], [-3.777, 0.727, 2.313], [0.004, 2.912, 3.85], [-1.258, 0.73, 3.848], [-7.551, 2.911, 3.85], [-8.809, 0.731, 3.851], [-5.037, 2.903, 3.853], [-6.294, 0.729, 3.85], [-2.515, 2.909, 3.85], [-3.778, 0.723, 3.851], [-2.521, 1.453, 4.362], [-1.258, 3.638, 4.36], [-3.778, 3.63, 4.364], [-10.068, 1.457, 4.36], [-8.806, 3.638, 4.365], [-7.549, 1.457, 4.363], [-5.036, 1.449, 4.366], [-6.294, 3.636, 4.365], [-1.259, 3.636, 5.895], [-2.524, 1.455, 5.902], [-10.073, 1.459, 5.898], [-3.784, 3.634, 5.904], [-8.814, 3.633, 5.905], [-5.041, 1.453, 5.908], [-6.299, 3.634, 5.91], [-7.556, 1.454, 5.908], [-0.002, 0.006, 6.402], [-1.262, 2.184, 6.404], [-2.519, -0.003, 6.407], [-3.786, 2.18, 6.414], [-8.813, 2.183, 6.422], [-7.557, 4.362, 6.42], [-6.298, 2.179, 6.428], [-5.042, 4.358, 6.421], [-10.067, 0.013, 7.932], [-1.263, 2.192, 7.934], [-3.781, 2.178, 7.948], [-2.52, 4.371, 7.951], [-7.552, 0.006, 7.964], [-8.809, 2.188, 7.968], [-5.035, 4.357, 7.965], [-6.291, 2.178, 7.979], [-0.006, 2.932, 8.448], [-2.527, 2.903, 8.448], [-1.246, 0.739, 8.449], [-3.78, 0.731, 8.466], [-8.816, 0.732, 8.473], [-7.547, 2.915, 8.481], [-5.03, 2.904, 8.488], [-6.293, 0.717, 8.496], [-0.069, 3.003, 9.84], [-2.535, 2.832, 9.84], [-1.216, 0.788, 9.85], [-3.808, 0.728, 9.861], [-8.802, 0.725, 9.877], [-7.51, 2.914, 9.886], [-6.286, 0.69, 9.896], [-5.026, 2.891, 9.909], [-2.474, 4.301, 10.964], [-8.934, 2.258, 11.014], [-6.34, 3.689, 11.092], [-0.001, 0.108, 11.109], [-3.717, 2.124, 11.13], [-0.947, 2.695, 12.355], [-7.422, 1.311, 12.392], [-4.256, 4.273, 12.429], [-5.222, 2.053, 12.973], [-8.481, 3.522, 12.947], [-1.869, 0.56, 13.088], [-9.537, 1.331, 13.618], [-2.908, 2.743, 13.713], [-6.202, 4.203, 13.741], [-7.211, 2.107, 14.532], [-0.444, 3.598, 14.446], [-3.835, 0.672, 14.569], [-4.818, 2.874, 15.296], [-8.189, 4.338, 15.249], [-1.425, 1.462, 15.268], [-5.827, 0.716, 16.019], [-9.183, 2.174, 15.981], [-2.433, 3.635, 15.998], [-6.819, 2.942, 16.774], [-0.093, 4.389, 16.769], [-3.422, 1.486, 16.799], [-7.808, 0.813, 17.513], [-1.07, 2.258, 17.552], [-4.412, 3.706, 17.532], [-5.416, 1.586, 18.273], [-8.779, 3.038, 18.284], [-2.04, 0.113, 18.307], [-6.415, 3.803, 19.029], [-9.753, 0.881, 19.06], [-3.039, 2.328, 19.084], [-7.417, 1.634, 19.76], [-0.663, 3.078, 19.816], [-4.054, 0.174, 19.763]]}, "structure_relaxed_in_r2scan": {"lattice_angstrom": [[0.0, 4.361, 0.0], [-10.071, 0.0, 0.0], [-0.171, -1.65, 36.737]], "species": ["V", "V", "V", "Ni", "Ni", "Ni", "Ni", "Ni", "Ni", "Ni", "Ni", "Ni", "V", "V", "V", "O", "O", "O", "O", "O", "O", "O", "O", "C", "C", "C", "C", "C", "C", "C", "C", "C", "C", "C", "C", "C", "C", "C", "C", "C", "C", "C", "C", "C", "C", "C", "C", "C", "C", "C", "C", "C", "C", "C", "C", "C", "C", "C", "C", "C", "C", "C", "C", "C", "C", "C", "C", "C", "C", "C", "C", "C", "C", "C", "C", "C", "C", "C", "C", "C", "C", "C", "C", "C", "C", "C", "C", "C", "C", "C", "C", "C", "C", "C", "C", "C", "C", "C", "C", "C", "C", "C", "C", "C", "C", "C", "C", "C", "C", "C", "C", "C", "C", "C", "C", "C", "C", "C", "C", "C", "C", "C", "C", "C", "C", "C", "C", "C", "C", "C", "C", "C", "C", "C", "C", "C", "C", "C", "C", "C", "C", "C", "C", "C", "C", "C", "C", "C", "C", "C", "C", "C", "C", "C", "C", "C", "C", "C", "C", "C", "C", "C", "C", "C", "C", "C", "C", "C", "C", "C", "C", "C", "C", "C", "C", "C", "C", "C", "C", "C", "C", "C", "C", "O", "O", "O", "O", "O", "O", "O", "O", "Ni", "Ni", "V", "V", "V", "Ni", "Ni", "Ni", "Ni", "Ni", "Ni", "Ni", "Ni", "Ni", "V", "V", "V", "Ni", "Ni", "Ni", "Ni", "Ni", "Ni", "Ni", "Ni", "Ni", "V", "V", "V", "Ni", "Ni", "Ni", "Ni", "Ni", "Ni", "Ni", "Ni", "Ni"], "cartesian_positions_angstrom": [[-4.917, 4.03, -16.194], [-1.455, 2.55, -16.152], [-8.224, 1.094, -16.166], [-5.852, 1.883, -15.421], [-2.495, 0.493, -15.383], [-9.176, 3.335, -15.347], [-3.486, 2.68, -14.776], [-6.853, 3.996, -14.701], [-0.147, 1.152, -14.648], [-4.54, 0.504, -13.991], [-1.192, 3.344, -14.011], [-7.84, 1.766, -13.998], [-5.25, 2.797, -13.121], [-2.367, 1.338, -13.08], [-8.81, 3.736, -12.989], [-5.061, 4.293, -11.982], [-8.808, 2.234, -11.947], [-1.251, 2.185, -11.925], [-3.774, 2.156, -11.966], [-7.548, 0.031, -11.91], [-0.002, 0.026, -11.914], [-2.501, -0.011, -11.911], [-6.314, 2.125, -11.893], [-5.037, 4.348, -10.582], [-1.266, 2.176, -10.541], [-8.807, 2.195, -10.548], [-3.776, 2.168, -10.554], [-10.071, 0.002, -10.528], [-7.554, 0.011, -10.529], [-6.294, 2.172, -10.523], [-2.51, -0.002, -10.537], [-3.775, 0.717, -10.039], [-10.073, 2.907, -10.023], [-5.03, 2.906, -10.032], [-2.521, 2.904, -10.027], [-8.814, 0.734, -10.021], [-7.553, 2.912, -10.018], [-1.258, 0.725, -10.01], [-6.292, 0.722, -10.018], [-3.781, 0.726, -8.488], [-5.031, 2.904, -8.486], [-10.072, 2.904, -8.481], [-2.519, 2.909, -8.484], [-8.81, 0.73, -8.479], [-6.292, 0.719, -8.476], [-7.557, 2.913, -8.482], [-1.262, 0.734, -8.475], [-1.257, 3.638, -7.971], [-3.777, 3.634, -7.97], [-8.816, 3.634, -7.963], [-7.553, 1.459, -7.968], [-5.036, 1.451, -7.968], [-2.523, 1.458, -7.969], [-6.293, 3.628, -7.967], [0.002, 1.453, -7.962], [-1.262, 3.631, -6.429], [-3.777, 3.634, -6.425], [-6.293, 3.636, -6.426], [-8.817, 3.637, -6.423], [-2.522, 1.455, -6.426], [-5.041, 1.451, -6.424], [-7.552, 1.448, -6.426], [-10.069, 1.455, -6.421], [-7.556, -0.004, -5.909], [-6.298, 2.183, -5.913], [-2.517, 0.002, -5.913], [-5.036, -0.002, -5.91], [-0.006, -0.0, -5.909], [-8.809, 2.182, -5.91], [-3.782, 2.179, -5.915], [-1.26, 2.178, -5.912], [-7.553, 0.003, -4.369], [-6.296, 2.178, -4.372], [-8.808, 2.177, -4.367], [-2.519, -0.004, -4.37], [-5.036, 4.361, -4.368], [-0.005, -0.004, -4.367], [-3.78, 2.179, -4.373], [-1.262, 2.181, -4.37], [-3.776, 0.726, -3.855], [-5.038, 2.905, -3.856], [-1.262, 0.727, -3.855], [-2.521, 2.904, -3.854], [-8.816, 0.723, -3.854], [0.001, 2.902, -3.855], [-6.294, 0.726, -3.853], [-7.552, 2.91, -3.855], [-3.777, 0.727, -2.313], [-5.036, 2.907, -2.313], [-1.259, 0.727, -2.313], [-2.518, 2.907, -2.313], [-8.812, 0.727, -2.313], [0.0, 2.907, -2.313], [-6.294, 0.727, -2.313], [-7.553, 2.907, -2.313], [-2.518, 1.454, -1.799], [-3.777, 3.634, -1.799], [0.0, 1.454, -1.799], [-1.259, 3.634, -1.799], [-7.553, 1.454, -1.799], [-8.812, 3.634, -1.799], [-5.036, 1.454, -1.799], [-6.294, 3.634, -1.799], [-2.518, 1.454, -0.257], [-3.777, 3.634, -0.257], [0.0, 1.454, -0.257], [-1.259, 3.634, -0.257], [-7.553, 1.454, -0.257], [-8.812, 3.634, -0.257], [-5.036, 1.454, -0.257], [-6.294, 3.634, -0.257], [-1.259, 2.18, 0.257], [-2.518, 4.361, 0.257], [-8.812, 2.18, 0.257], [0.0, 4.361, 0.257], [-6.294, 2.18, 0.257], [-7.553, 4.361, 0.257], [-3.777, 2.18, 0.257], [-5.036, 4.361, 0.257], [-1.259, 2.18, 1.799], [-2.518, 4.361, 1.799], [-8.812, 2.18, 1.799], [0.0, 4.361, 1.799], [-6.294, 2.18, 1.799], [-7.553, 4.361, 1.799], [-3.777, 2.18, 1.799], [-5.036, 4.361, 1.799], [0.0, 2.907, 2.313], [-1.259, 0.727, 2.313], [-7.553, 2.907, 2.313], [-8.812, 0.727, 2.313], [-5.036, 2.907, 2.313], [-6.294, 0.727, 2.313], [-2.518, 2.907, 2.313], [-3.777, 0.727, 2.313], [0.003, 2.906, 3.852], [-1.259, 0.728, 3.853], [-7.555, 2.908, 3.856], [-8.812, 0.728, 3.856], [-5.037, 2.901, 3.858], [-6.296, 0.723, 3.857], [-2.521, 2.906, 3.854], [-3.779, 0.723, 3.855], [-2.521, 1.451, 4.366], [-1.259, 3.634, 4.36], [-3.78, 3.631, 4.37], [-10.069, 1.456, 4.368], [-8.812, 3.635, 4.371], [-7.552, 1.456, 4.369], [-5.039, 1.446, 4.374], [-6.294, 3.63, 4.372], [-1.263, 3.634, 5.898], [-2.522, 1.454, 5.907], [-10.071, 1.454, 5.904], [-3.78, 3.633, 5.914], [-8.81, 3.637, 5.912], [-5.042, 1.448, 5.919], [-6.297, 3.629, 5.919], [-7.553, 1.454, 5.916], [-0.003, 0.003, 6.408], [-1.258, 2.182, 6.412], [-2.518, 0.001, 6.421], [-3.787, 2.178, 6.424], [-8.813, 2.184, 6.428], [-7.552, 4.362, 6.431], [-6.295, 2.175, 6.442], [-5.041, 4.352, 6.436], [-10.068, 0.012, 7.935], [-1.26, 2.183, 7.939], [-3.777, 2.18, 7.963], [-2.516, 4.363, 7.965], [-7.551, -0.007, 7.974], [-8.816, 2.188, 7.978], [-5.039, 4.353, 7.986], [-6.289, 2.17, 7.999], [-0.013, 2.937, 8.465], [-2.52, 2.896, 8.462], [-1.246, 0.733, 8.463], [-3.775, 0.729, 8.481], [-8.816, 0.732, 8.478], [-7.547, 2.902, 8.499], [-5.031, 2.901, 8.518], [-6.301, 0.708, 8.532], [-0.091, 3.012, 9.843], [-2.524, 2.811, 9.838], [-1.212, 0.804, 9.853], [-3.809, 0.72, 9.87], [-8.81, 0.72, 9.873], [-7.521, 2.909, 9.891], [-6.3, 0.693, 9.916], [-5.019, 2.888, 9.938], [-2.472, 4.293, 10.936], [-8.947, 2.26, 10.99], [-6.369, 3.678, 11.153], [-0.003, 0.124, 11.13], [-3.702, 2.129, 11.15], [-0.925, 2.695, 12.337], [-7.385, 1.295, 12.313], [-4.256, 4.317, 12.401], [-5.226, 2.095, 12.961], [-8.431, 3.493, 12.947], [-1.845, 0.549, 13.066], [-9.51, 1.302, 13.582], [-2.906, 2.742, 13.661], [-6.186, 4.234, 13.735], [-7.168, 2.108, 14.494], [-0.417, 3.6, 14.424], [-3.828, 0.701, 14.546], [-4.8, 2.885, 15.28], [-8.167, 4.334, 15.24], [-1.408, 1.471, 15.236], [-5.816, 0.709, 16.018], [-9.165, 2.159, 15.948], [-2.424, 3.631, 15.95], [-6.815, 2.915, 16.754], [-0.088, 4.369, 16.748], [-3.415, 1.474, 16.782], [-7.809, 0.787, 17.502], [-1.077, 2.233, 17.525], [-4.405, 3.68, 17.521], [-5.413, 1.563, 18.275], [-8.789, 2.999, 18.258], [-2.046, 0.08, 18.284], [-6.428, 3.76, 19.023], [-9.759, 0.838, 19.058], [-3.05, 2.283, 19.088], [-7.43, 1.58, 19.754], [-0.688, 3.03, 19.793], [-4.073, 0.117, 19.751]]}}, {"contact_face": "(112)", "contact_strains_percent": [2.0, 0.6], "area_angstrom2": 22.0, "formula": "C80Ni19O8V7", "electron_barrier_eV": 3.33, "hole_barrier_eV": 1.96, "interface_energy_J_per_m2": -3.1, "k_mesh": [6, 6, 1], "largest_force_eV_per_angstrom": 0.323, "relaxation_settled": true, "thickest_mixed_layer_angstrom": 0.0, "contact_atoms": 26, "contact_atoms_over_3.6_angstrom_from_the_semiconductors": 20, "structure_from_the_learned_potential": {"lattice_angstrom": [[0.0, 4.361, 0.0], [-5.035, 0.0, 0.0], [1.326, -0.905, 36.282]], "species": ["V", "Ni", "Ni", "Ni", "Ni", "Ni", "V", "O", "O", "O", "O", "C", "C", "C", "C", "C", "C", "C", "C", "C", "C", "C", "C", "C", "C", "C", "C", "C", "C", "C", "C", "C", "C", "C", "C", "C", "C", "C", "C", "C", "C", "C", "C", "C", "C", "C", "C", "C", "C", "C", "C", "C", "C", "C", "C", "C", "C", "C", "C", "C", "C", "C", "C", "C", "C", "C", "C", "C", "C", "C", "C", "C", "C", "C", "C", "C", "C", "C", "C", "C", "C", "C", "C", "C", "C", "C", "C", "C", "C", "C", "C", "O", "O", "O", "O", "V", "Ni", "Ni", "Ni", "Ni", "V", "Ni", "Ni", "Ni", "V", "Ni", "Ni", "Ni", "V", "Ni", "Ni", "Ni", "V", "Ni"], "cartesian_positions_angstrom": [[-1.26, 3.654, -15.171], [-0.012, 1.475, -15.152], [-2.51, 1.474, -15.152], [-3.778, 3.654, -15.104], [-2.469, 2.924, -13.219], [-0.052, 2.928, -13.219], [-3.778, 0.729, -13.086], [-1.26, 2.124, -11.947], [-2.524, 0.015, -11.938], [-5.036, 0.018, -11.937], [-3.777, 2.146, -11.885], [-1.262, 2.186, -10.562], [-2.523, 4.352, -10.528], [-5.037, -0.004, -10.527], [-3.782, 2.17, -10.494], [-2.519, 2.901, -10.014], [-1.265, 0.726, -10.028], [-0.007, 2.903, -10.013], [-3.778, 0.717, -10.004], [-2.514, 2.901, -8.473], [-0.008, 2.908, -8.468], [-1.258, 0.727, -8.482], [-3.78, 0.713, -8.466], [-3.775, 3.622, -7.953], [-0.001, 1.451, -7.958], [-2.52, 1.445, -7.961], [-1.264, 3.636, -7.956], [-3.778, 3.629, -6.415], [-0.001, 1.448, -6.418], [-2.516, 1.448, -6.421], [-1.258, 3.631, -6.417], [-1.258, 2.175, -5.907], [-2.517, -0.004, -5.902], [-0.001, -0.004, -5.899], [-3.776, 2.174, -5.907], [-1.258, 2.176, -4.369], [-2.52, 4.356, -4.362], [-5.034, -0.001, -4.361], [-3.777, 2.18, -4.366], [-3.775, 0.727, -3.85], [-0.003, 2.905, -3.85], [-1.261, 0.722, -3.853], [-2.515, 2.901, -3.85], [-3.777, 0.727, -2.313], [0.0, 2.907, -2.313], [-1.259, 0.727, -2.313], [-2.518, 2.907, -2.313], [-2.518, 1.454, -1.799], [-3.777, 3.634, -1.799], [0.0, 1.454, -1.799], [-1.259, 3.634, -1.799], [-2.518, 1.454, -0.257], [-3.777, 3.634, -0.257], [0.0, 1.454, -0.257], [-1.259, 3.634, -0.257], [-1.259, 2.18, 0.257], [-2.518, 4.361, 0.257], [-3.777, 2.18, 0.257], [0.0, 4.361, 0.257], [-1.259, 2.18, 1.799], [-2.518, 4.361, 1.799], [-3.777, 2.18, 1.799], [0.0, 4.361, 1.799], [0.0, 2.907, 2.313], [-1.259, 0.727, 2.313], [-2.518, 2.907, 2.313], [-3.777, 0.727, 2.313], [-0.002, 2.906, 3.85], [-1.262, 0.727, 3.849], [-2.515, 2.91, 3.851], [-3.777, 0.729, 3.852], [-3.778, 3.634, 4.357], [-2.518, 1.457, 4.366], [-1.257, 3.636, 4.367], [-0.003, 1.453, 4.362], [-3.775, 3.636, 5.896], [-2.518, 1.461, 5.904], [-1.26, 3.64, 5.909], [-0.004, 1.448, 5.902], [-2.522, 0.006, 6.414], [-5.03, 4.359, 6.423], [-1.256, 2.184, 6.421], [-3.784, 2.182, 6.411], [-2.521, 0.004, 7.952], [-3.784, 2.188, 7.948], [-5.036, 0.002, 7.966], [-1.261, 2.186, 7.963], [-1.262, 0.728, 8.458], [-2.525, 2.915, 8.464], [-3.774, 0.736, 8.469], [-0.006, 2.91, 8.498], [-2.541, 2.919, 9.866], [-3.726, 0.756, 9.878], [-1.279, 0.7, 9.875], [-4.992, 2.871, 9.872], [-2.553, 4.299, 11.057], [-4.947, 0.017, 11.116], [-1.214, 2.158, 11.154], [-1.198, 3.635, 13.077], [-3.72, 3.654, 13.115], [-4.944, 1.474, 13.064], [-2.476, 1.481, 13.079], [-3.709, 0.702, 15.107], [-1.184, 0.702, 15.08], [-2.464, 2.878, 15.094], [-4.979, 2.88, 15.118], [-1.199, 2.099, 17.112], [-3.71, 2.103, 17.118], [-4.974, 4.278, 17.102], [-2.449, 4.29, 17.11], [-3.706, 3.514, 19.12], [-1.201, 3.513, 19.12], [-2.453, 1.333, 19.147], [-4.97, 1.334, 19.118]]}, "structure_relaxed_in_r2scan": {"lattice_angstrom": [[0.0, 4.361, 0.0], [-5.035, 0.0, 0.0], [1.332, -0.894, 36.307]], "species": ["V", "Ni", "Ni", "Ni", "Ni", "Ni", "V", "O", "O", "O", "O", "C", "C", "C", "C", "C", "C", "C", "C", "C", "C", "C", "C", "C", "C", "C", "C", "C", "C", "C", "C", "C", "C", "C", "C", "C", "C", "C", "C", "C", "C", "C", "C", "C", "C", "C", "C", "C", "C", "C", "C", "C", "C", "C", "C", "C", "C", "C", "C", "C", "C", "C", "C", "C", "C", "C", "C", "C", "C", "C", "C", "C", "C", "C", "C", "C", "C", "C", "C", "C", "C", "C", "C", "C", "C", "C", "C", "C", "C", "C", "C", "O", "O", "O", "O", "V", "Ni", "Ni", "Ni", "Ni", "V", "Ni", "Ni", "Ni", "V", "Ni", "Ni", "Ni", "V", "Ni", "Ni", "Ni", "V", "Ni"], "cartesian_positions_angstrom": [[-1.257, 3.669, -15.197], [-0.007, 1.473, -15.149], [-2.508, 1.474, -15.148], [-3.775, 3.64, -15.14], [-2.452, 2.949, -13.228], [-0.061, 2.947, -13.226], [-3.777, 0.764, -13.109], [-1.26, 2.112, -11.938], [-2.522, 0.026, -11.955], [-5.03, 0.028, -11.953], [-3.775, 2.172, -11.881], [-1.259, 2.186, -10.576], [-2.52, 4.361, -10.549], [-5.035, 0.005, -10.547], [-3.777, 2.17, -10.503], [-2.512, 2.907, -10.026], [-1.262, 0.73, -10.034], [-0.005, 2.911, -10.027], [-3.775, 0.721, -10.008], [-2.516, 2.909, -8.483], [0.0, 2.909, -8.484], [-1.257, 0.721, -8.487], [-3.775, 0.722, -8.478], [-3.776, 3.634, -7.969], [0.001, 1.453, -7.972], [-2.515, 1.453, -7.973], [-1.258, 3.631, -7.968], [-3.775, 3.633, -6.43], [0.001, 1.453, -6.428], [-2.514, 1.451, -6.429], [-1.256, 3.633, -6.426], [-1.257, 2.18, -5.912], [-2.516, -0.003, -5.914], [0.003, -0.001, -5.915], [-3.774, 2.181, -5.914], [-1.259, 2.182, -4.37], [-2.518, 4.362, -4.372], [-5.033, -0.003, -4.372], [-3.774, 2.181, -4.369], [-3.777, 0.727, -3.854], [0.001, 2.906, -3.855], [-1.257, 0.727, -3.857], [-2.515, 2.91, -3.855], [-3.777, 0.727, -2.313], [0.0, 2.907, -2.313], [-1.259, 0.727, -2.313], [-2.518, 2.907, -2.313], [-2.518, 1.454, -1.799], [-3.777, 3.634, -1.799], [0.0, 1.454, -1.799], [-1.259, 3.634, -1.799], [-2.518, 1.454, -0.257], [-3.777, 3.634, -0.257], [0.0, 1.454, -0.257], [-1.259, 3.634, -0.257], [-1.259, 2.18, 0.257], [-2.518, 4.361, 0.257], [-3.777, 2.18, 0.257], [0.0, 4.361, 0.257], [-1.259, 2.18, 1.799], [-2.518, 4.361, 1.799], [-3.777, 2.18, 1.799], [0.0, 4.361, 1.799], [0.0, 2.907, 2.313], [-1.259, 0.727, 2.313], [-2.518, 2.907, 2.313], [-3.777, 0.727, 2.313], [0.0, 2.906, 3.858], [-1.265, 0.724, 3.854], [-2.515, 2.909, 3.854], [-3.78, 0.722, 3.853], [-3.775, 3.631, 4.369], [-2.524, 1.456, 4.367], [-1.257, 3.634, 4.374], [-0.005, 1.449, 4.373], [-3.776, 3.635, 5.91], [-2.521, 1.456, 5.909], [-1.259, 3.632, 5.916], [-0.007, 1.452, 5.917], [-2.518, 0.003, 6.423], [-5.034, 4.359, 6.43], [-1.265, 2.181, 6.43], [-3.783, 2.181, 6.424], [-2.523, 0.004, 7.959], [-3.786, 2.179, 7.964], [-5.042, 0.003, 7.98], [-1.265, 2.183, 7.973], [-1.266, 0.73, 8.481], [-2.529, 2.917, 8.473], [-3.775, 0.725, 8.491], [-0.01, 2.907, 8.516], [-2.565, 2.916, 9.857], [-3.725, 0.758, 9.888], [-1.281, 0.697, 9.894], [-4.999, 2.874, 9.87], [-2.55, 4.284, 11.074], [-4.888, 0.009, 11.154], [-1.222, 2.183, 11.166], [-1.185, 3.604, 13.096], [-3.668, 3.621, 13.144], [-4.939, 1.439, 13.061], [-2.471, 1.474, 13.093], [-3.691, 0.698, 15.119], [-1.167, 0.691, 15.092], [-2.439, 2.867, 15.118], [-4.961, 2.876, 15.125], [-1.18, 2.095, 17.132], [-3.699, 2.1, 17.134], [-4.963, 4.277, 17.105], [-2.435, 4.286, 17.12], [-3.699, 3.522, 19.132], [-1.188, 3.52, 19.132], [-2.442, 1.341, 19.138], [-4.96, 1.34, 19.144]]}}], "notes_on_the_results": {"notes": ["the search could add or remove atoms at the chemical potentials given, as if from a reservoir, and the interface energy includes what that gained; had the two crystals been their only source, with pure elements left over, the same cells would give −3.38 J/m², or less if those elements reacted in turn"]}, "run_times": ["structure search with the learned potential PET-MAD, 5 runs (113 to 229 atoms): 658 to 1,511 s each on 16 vCPUs (AMD EPYC, Intel Xeon).", "r²SCAN relaxation in our DFT code, 4 runs (114 to 229 atoms): 196 to 919 s each on 16 vCPUs (AMD EPYC, Intel Xeon).", "r²SCAN single point in our DFT code, 4 runs (114 to 229 atoms): 410 to 1,871 s each on 16 vCPUs (AMD EPYC, Intel Xeon)."]}